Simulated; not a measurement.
{"formula": "PbSnV2O8", "space_group": "C2/m", "property": "band gap", "method": {"name": "HSE06, without phonons or spin–orbit coupling, but for the values that name the coupling", "program": "dft"}, "notes": ["HSE06's band edges were sought on its k-mesh, at points where the ground state's bands lie at or near their edges, and where its own levels pointed to a narrower gap. So a place that symmetry doesn't fix is usually taken from those bands, and is only rough.", "The change that spin–orbit coupling makes to the gap is from HSE06 made self-consistent with it.", "Coordinates of k are in the reciprocal axes of the conventional cell."], "structure": {"cell": {"a": 8.655, "b": 5.725, "c": 7.328, "beta": 91.18}, "sites": [["Pb", "2a", 0, 0, 0], ["Sn", "2c", 0, 0, 0.5], ["V", "4i", 0.3656, 0, 0.7208], ["O", "4i", 0.2322, 0, 0.5496], ["O", "4i", 0.2869, 0, 0.923], ["O", "8j", 0.0225, 0.2438, 0.2957]], "relaxed_in": "r²SCAN", "starting_structure": "a calculated one from the Open Quantum Materials Database"}, "values": {"band_gap_eV": 4.22, "gap_type": "indirect", "valence_top_at": "near k = (0.31, 0.05, −0.48)", "conduction_bottom_at": "near k = (0.01, 0.57, −0.5)", "least_direct_gap_eV": 4.3, "least_direct_gap_at": "near k = (0.01, 0.57, −0.5)", "band_gap_with_spin_orbit_eV": 4.18, "least_direct_gap_with_spin_orbit_eV": 4.26}, "ground_state": {"method": "r²SCAN", "program": "dft", "energy_above_hull_meV_per_atom": 0, "band_gap_eV": 3.25, "band_gap_with_spin_orbit_eV": 3.22, "magnetic_order": "none"}, "notes_on_the_results": {"on_the_method": {"known_error": "In our tests on 35 oxides of early transition metals to which it gave over 4 eV, HSE06's gap was always wider than the measured one, mostly an edge of absorption, by 1.0 eV on average."}}, "run_times": {"this_property": ["HSE06 single point with band energies, 2 runs (12 atoms): 14 s (36 k-points, bands at 5 k-points) and 19 s (24 k-points, bands at 2 k-points) on 16 vCPUs (Intel Xeon).", "HSE06+SOC single point with band energies (12 atoms, 24 k-points, bands at 2 k-points): 84 s on 16 vCPUs (Intel Xeon).", "Together these used 31 vCPU-minutes."]}}